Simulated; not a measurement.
{"formula": "CaAcTcN4", "space_group": "P2_1/m", "property": "band gap", "method": {"name": "HSE06, without phonons or spin–orbit coupling, but for the values that name the coupling", "program": "dft", "known_error": "In our tests on 150 semiconductors to which it gave 1 to 4 eV, HSE06 missed the measured gap by 0.3 eV on average, and was up to about 1 eV too narrow in ionic ones."}, "notes": ["HSE06's band edges were sought on its k-mesh, at points where the ground state's bands lie at or near their edges, and where its own levels pointed to a narrower gap. So a place that symmetry doesn't fix is usually taken from those bands, and is only rough.", "The change that spin–orbit coupling makes to the gap is from HSE06 made self-consistent with it.", "Coordinates of k are in the reciprocal axes of the conventional cell."], "structure": {"cell": {"a": 5.852, "b": 5.878, "c": 7.142, "beta": 109.3}, "sites": [["Ca", "2e", 0.1906, 0.25, 0.0259], ["Ac", "2e", 0.2818, 0.25, 0.5635], ["Tc", "2e", 0.7471, 0.25, 0.1853], ["N", "2e", 0.5476, 0.25, 0.3334], ["N", "2e", 0.5757, 0.25, 0.9305], ["N", "4f", 0.0485, 0.5099, 0.7488]], "relaxed_in": "r²SCAN", "starting_structure": "a calculated one from the Alexandria database"}, "values": {"band_gap_eV": 2.53, "gap_type": "indirect", "valence_top_at": "near k = (0.51, 0, −0.19)", "conduction_bottom_at": "Γ", "least_direct_gap_eV": 2.66, "least_direct_gap_at": "near k = (0.14, 0, 0)", "band_gap_with_spin_orbit_eV": 2.53, "least_direct_gap_with_spin_orbit_eV": 2.66}, "ground_state": {"method": "r²SCAN", "program": "dft", "energy_above_hull_meV_per_atom": 0, "band_gap_eV": 1.88, "band_gap_with_spin_orbit_eV": 1.88, "magnetic_order": "none"}, "run_times": {"this_property": ["HSE06 single point with band energies, 2 runs (14 atoms): 27 s (3×3×3 k-mesh, bands at 2 k-points) and 39 s (40 k-points, bands at 7 k-points) on 16 vCPUs (Intel Xeon).", "HSE06+SOC single point with band energies (14 atoms, 3×3×3 k-mesh, bands at 2 k-points): 9.6 min on 32 vCPUs (Intel Xeon).", "Together these used 5.4 vCPU-hours."]}}